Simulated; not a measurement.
{"formula": "Sr3P2S8", "space_group": "R-3c", "property": "electric field gradients and quadrupole couplings", "method": {"name": "r²SCAN+rVV10", "program": "dft", "known_error": "In our tests on 74 crystals, 83 quadrupole couplings of various elements lay typically 10% from the measured ones, and within 25% four times in five, though small ones can be far off."}, "notes": ["The gradients are for atoms at rest. Vzz is the tensor's principal value of largest size. A coupling is the size of eQVzz/h, for the isotope's tabulated quadrupole moment Q (Stone, IAEA, INDC(NDS)-0833, 2021). A site's number counts its element's sites in the structure's order.", "The remaining notes are on the crystal's structure and ground state.", "The gap in r²SCAN+rVV10 is typically 20 to 30% too narrow, by our tests."], "values": {"sites": {"Sr": {"Vzz_1e21_V_per_m2": -4.65, "asymmetry": 0.42, "isotope": "87Sr", "quadrupole_coupling_size_MHz": 34.3, "highest_NQR_line_MHz": 5.64}, "P": {"Vzz_1e21_V_per_m2": 0.88, "asymmetry": 0.0}, "S1": {"Vzz_1e21_V_per_m2": 17.9, "asymmetry": 0.0, "Vzz_axis": "along c (towards a neighbouring P)", "isotope": "33S", "quadrupole_coupling_size_MHz": 30.0, "highest_NQR_line_MHz": 15.0}, "S2": {"Vzz_1e21_V_per_m2": 18.8, "asymmetry": 0.13, "Vzz_axis": "towards a neighbouring P", "isotope": "33S", "quadrupole_coupling_size_MHz": 31.6, "highest_NQR_line_MHz": 15.8}}}, "structure": {"cell": {"a": 9.213, "c": 27.458}, "sites": [["Sr", "18e", 0.3184, 0, 0.25], ["P", "12c", 0, 0, 0.1588], ["S", "12c", 0, 0, 0.0833], ["S", "36f", 0.0357, 0.2253, 0.683]], "relaxed_in": "r²SCAN+rVV10", "starting_structure": "a guess, made by putting other elements into another crystal's structure, and relaxing or resizing it with learned potentials"}, "ground_state": {"method": "r²SCAN+rVV10", "program": "dft", "energy_above_hull_meV_per_atom": 0, "magnetic_order": "none"}, "notes_on_the_results": {"notes": ["By Löwdin's projections, S1's p orbital along the axis of Vzz holds 1.20 electrons, and the two across it 1.73 each on average; S2's p orbital along the axis of Vzz holds 1.19 electrons, and the two across it 1.72 each on average. These counts move charge from anions to cations, so they compare only between sites with like neighbours, and to about 0.03 electron. In our tests such counts followed large changes of a gradient, but not always those of about 10%.", "The remaining notes are on the crystal's structure and ground state.", "An estimate puts this formula's other structure higher. It rests on a stored DFT result in the DFT code's r²SCAN, shifted by a fit to the scale of the DFT code's r²SCAN+rVV10. Only the shift depends on a structure that a learned potential relaxed."]}, "run_times": {"this_property": ["r²SCAN+rVV10 single point with electric field gradients (26 atoms, 4×4×4 k-mesh): 12 s on 16 vCPUs (AMD EPYC).", "r²SCAN+rVV10 single point (26 atoms, 4×4×4 k-mesh): 18 s on 16 vCPUs (AMD EPYC).", "Together these used 8.0 vCPU-minutes."]}}